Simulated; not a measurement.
{"defect": "H in place of O", "place": "0.9 Å from the electrode's outer plane at interface 1", "stack": "amorphous Al₂O₃ between Mo(110) electrodes", "series": ["H in place of O, in a stack of amorphous Al₂O₃ between Mo(110) electrodes, by its depth", "Impurities in place of O at interface 1, in a stack of amorphous Al₂O₃ between Mo(110) electrodes, by the element", "H in place of O at the interface, for amorphous Al₂O₃ between electrodes, by the electrode"], "model": "The clean cell has 245 atoms and an area of 112 Å², with sides of 10.3 and 10.9 Å. It repeats the electrode and the oxide with no vacuum, so it's a shorted capacitor with two interfaces, whose outer planes of metal are 18.4 Å apart. The electrode is 5 atomic planes of bcc Mo(110). It has r²SCAN's lattice. The oxide has its exact formula, with no further oxygen for the electrode. So thin a glass lies partly in layers along the electrodes. The learned potential PET-MAD melted the oxide and cooled it over 19 ps to its bulk's density, with springs that kept the electrode whole and the layers from mixing. r²SCAN took the lowest of 3 such stacks, moved oxygen between its faces and its middle to let out a frozen charge, tried 56 local disturbances on it (none of the last round lowered it by over 0.06 eV), and relaxed its atoms and period. It is one model, and a real interface has many structures. A barrier comes from a straight line through the oxide's inner potentials, extended towards the metal, though in a glass they can bend. ", "method": "Plane-wave PAW DFT, with waves that fade out about a cutoff of 510 eV and end at 561, a shifted 2×2×1 k-mesh and 0.2 eV of Gaussian smearing, extrapolated to none. The meta-GGA r²SCAN relaxed all the atoms. The screened hybrid HSE06, the meta-GGA LAK and the GGA PBEsol are single points on its structures. Each functional's last run had a search for lower electronic states, and a free spin unless a note says otherwise. A hybrid gives the oxide the widest gap of these, and is the least suited to the metal. The learned potential PET-MAD relaxed 15 starts at this site. r²SCAN relaxed 3 of the resulting forms. Before r²SCAN's lowest form was chosen, another learned potential relaxed 64 distortions of the best so far, and r²SCAN relaxed 3 of the new forms that it gave. The lattice is the clean stack's. Every formation energy includes r²SCAN's step to a 4×4×1 mesh, which is +0.05 eV. The oxide's band edges are its bulk's in the same functional, lined up by the potential at its inner atoms. A glass's lie in the tails of its bands. The cell is neutral, so any charge on the defect comes from the electrodes, whose Fermi level sets it. Every value is for this cell's 8.9 × 10¹³ defects per cm², with no correction to a lone defect. Inside the oxide that density favours smaller charges, lowers a positive defect's levels and raises a negative one's. No value has vibrations or temperature.", "known_errors": "Against 10 measured barriers for electrons, in stacks with stoichiometric interfaces, HSE06 was 1.34 eV off on average (42% of their size), mostly too low. That failed our check, as it did no better between like cases than predicting no change. Against 8 measured barriers for electrons, in stacks with oxidised interfaces, HSE06 was 0.80 eV off on average (25% of their size), mostly too low. That failed our check, as it did no better between like cases than predicting no change. A defect's shift of the barrier had the measured sign in 9 of 9 cases in HSE06, as a median over sites, though 7 of those medians were under 0.1 eV. No formation energy or size of a shift was checked. Where this model's barriers differ from a real gate's, a defect inside the oxide can take another charge there, and its energy differs by about its charge times that. In r²SCAN, doubling the cell's area (at one k-point) lowered the formation energies of charged defects inside the oxide by 0.07 to 0.21 eV in HfO₂ (four cases, averaging 3.5% of their mean size) and by 0.4 to 0.5 eV in SiO₂ (three, 23%). It moved two in amorphous Al₂O₃ by −0.1 and +0.7 eV, the second of which had rebuilt the small cell's glass, and two at an interface by up to 0.06 eV. A harder search, from other random starts, agreed within 0.02 eV in 22 of 23 sampled cases, and lowered one O vacancy in a glass by 1.4 eV (23%). Both used only PET-MAD. Further starts from another learned potential lowered 5 of 50 cases by over 0.1 eV, by a median of 0.4 eV (19%) and up to 4.8, and the method says whether this case had those. No search annealed, so a lower form can still be missed, above all in a glass.", "notes": ["In r²SCAN the bonding also changed over 5 Å from the defect (O113–Al186), which is particular to this model, and the bands' shifts include that dipole.", "The barrier's shift is this form's, and not the defect's in general. In r²SCAN another form is 0.05 eV higher, and at this cell's density shifts it by +0.08 eV instead of −0.12."], "conventions": "A formation energy exchanges atoms with H₂ molecules and O₂ molecules. Edges and peaks count from the Fermi level, and the near atoms' places from the defect, with z rising through the oxide from interface 1 to 2. The barrier runs from the Fermi level to the oxide's conduction edge. The bands' shift fades towards a far electrode because the two are shorted. The barrier's shift follows that of the bands back to the nearer interface, and a positive one raises the electrode's effective work function.", "the_site_in_the_clean_stack_in_r²SCAN": [{"atom": "O181", "bonds_angstrom": ["Al 1.80", "Mo 2.03", "Mo 2.04", "Mo 2.12"], "bader_charge": -1.36}], "electron_barrier_of_the_clean_interface_eV": {"HSE06": 1.88, "LAK": 1.63, "r²SCAN": 1.53, "PBEsol": 1.1}, "agreement_of_the_functionals": {"formation_energy": "the same sign in all, with a spread of 0.66 eV, or 19% of its mean size", "shift_of_the_barrier": "the same sign in all, with a spread of 0.01 eV, or 9% of its mean size"}, "relaxed_structure": {"r²SCAN": {"bonds_angstrom": {"H246": {"Mo65": 1.87, "Mo71": 1.89, "Mo68": 2.11}}, "new_bonds_between_host_atoms_angstrom": {"Mo72–Al243": 2.89, "O113–Al186": 2.2, "Al118–O130": 1.82, "Al160–O196": 1.93}, "broken_bonds_angstrom": {"Mo80–Al160": 4.1, "Al118–O152": 2.7, "O130–Al238": 2.41}, "largest_move_of_a_host_atom_angstrom": {"within 5 Å": 1.37, "beyond": 0.46}, "near_atoms_angstrom": {"H246": [0.0, 0.0, 0.0], "Mo65": [-1.18, 1.06, -0.99], "Mo71": [1.58, 0.31, -1.0], "Mo68": [-0.86, -1.73, -0.83], "Al160": [1.73, -0.19, 1.54], "Al148": [-1.44, -0.03, 1.89], "O114": [0.23, 0.35, 2.37], "O133": [-1.37, -1.66, 1.34], "O231": [-2.43, 1.12, 1.01], "Mo75": [1.8, -2.33, -0.92], "Mo51": [0.34, -0.66, -3.11], "Al243": [-0.17, -2.92, 1.72], "O196": [1.59, -1.94, 2.34], "Mo80": [1.31, 3.1, -0.88], "Mo49": [0.11, 2.08, -3.1], "Mo69": [-3.53, -1.13, -0.98], "Mo52": [-2.26, 0.04, -3.09]}}}, "other_minima_without_the_electronic_search": {"r²SCAN": [{"eV_higher": 0.05, "bonded_to": "three Mo"}, {"eV_higher": 0.08, "bonded_to": "three Mo"}, {"eV_higher": 0.2, "bonded_to": "three Mo and one Al"}, {"eV_higher": 0.25, "bonded_to": "three Mo"}]}, "electrons": {"HSE06": {"oxide_edges_nearest_the_defect_in_the_clean_stack_eV": {"valence": -3.56, "conduction": 1.88}, "bader_electrons_gained_by_the_electrode": 0.52, "bader_charges": {"H246": -0.51, "Mo65": 0.27, "Mo71": -0.46, "Mo68": 0.28}, "their_changes_from_the_clean_stack": {"Mo65": 0.18, "Mo71": 0.0, "Mo68": -0.19}, "spin_on_the_near_atoms_muB": 0.0, "shift_of_the_oxide's_bands_eV_by_distance_from_that_interface": {"4 Å": -0.07, "7 Å": -0.07, "10 Å": -0.01, "12 Å": -0.02, "15 Å": 0.01}}, "LAK": {"oxide_edges_nearest_the_defect_in_the_clean_stack_eV": {"valence": -2.86, "conduction": 1.63}, "bader_electrons_gained_by_the_electrode": 0.35, "bader_charges": {"H246": -0.58, "Mo65": 0.29, "Mo71": -0.48, "Mo68": 0.3}, "their_changes_from_the_clean_stack": {"Mo65": 0.21, "Mo71": 0.01, "Mo68": -0.17}, "spin_on_the_near_atoms_muB": 0.0, "shift_of_the_oxide's_bands_eV_by_distance_from_that_interface": {"4 Å": -0.07, "7 Å": -0.06, "10 Å": -0.01, "12 Å": -0.02, "15 Å": 0.01}}, "r²SCAN": {"oxide_edges_nearest_the_defect_in_the_clean_stack_eV": {"valence": -2.84, "conduction": 1.53}, "bader_electrons_gained_by_the_electrode": 0.46, "bader_charges": {"H246": -0.53, "Mo65": 0.27, "Mo71": -0.46, "Mo68": 0.29}, "their_changes_from_the_clean_stack": {"Mo65": 0.19, "Mo71": 0.02, "Mo68": -0.18}, "spin_on_the_near_atoms_muB": 0.0, "shift_of_the_oxide's_bands_eV_by_distance_from_that_interface": {"4 Å": -0.07, "7 Å": -0.07, "10 Å": -0.01, "12 Å": -0.02, "15 Å": 0.0}}, "PBEsol": {"oxide_edges_nearest_the_defect_in_the_clean_stack_eV": {"valence": -2.52, "conduction": 1.1}, "bader_electrons_gained_by_the_electrode": 0.52, "bader_charges": {"H246": -0.47, "Mo65": 0.25, "Mo71": -0.39, "Mo68": 0.27}, "their_changes_from_the_clean_stack": {"Mo65": 0.17, "Mo71": 0.03, "Mo68": -0.18}, "spin_on_the_near_atoms_muB": 0.0, "shift_of_the_oxide's_bands_eV_by_distance_from_that_interface": {"4 Å": -0.06, "7 Å": -0.05, "10 Å": -0.01, "12 Å": -0.01, "15 Å": 0.0}}}, "run_times": ["search of the defect's forms with the learned potential PET-MAD (245 atoms): 149 s on 16 vCPUs (Intel Xeon).", "relaxation with r²SCAN, 8 runs (245 atoms): 64 to 2,046 s each on 16 vCPUs (AMD EPYC, Intel Xeon).", "single point with r²SCAN, 4 runs (245 atoms): 315 to 1,654 s each on 16 vCPUs (AMD EPYC, AMD EPYC 9755, Intel Xeon).", "relaxations with a learned potential, and not DFT (245 atoms): 18 s on one shared H100.", "single point with HSE06 (245 atoms): 140 s on one H200.", "run in the DFT code that needed a larger machine (245 atoms): 7,360 s on 32 vCPUs (AMD EPYC 9755).", "single point with HSE06 (245 atoms): 197 s on one H100.", "single point with LAK, 2 runs (245 atoms): 856 to 2,277 s each on 16 vCPUs (AMD EPYC, Intel Xeon).", "single point with PBEsol, 2 runs (245 atoms): 399 to 1,027 s each on 16 vCPUs (AMD EPYC, Intel Xeon)."]}